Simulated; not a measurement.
{"formula": "Ti3Ni4Bi4", "space_group": "I-42m", "property": "lattice thermal conductivity", "of": {"temperature_K": 600}, "method": {"name": "the phonons' Boltzmann equation with three-phonon, four-phonon and isotope scattering, and wave-like tunnelling between branches, on forces from r²SCAN", "program": "The DFT code, phono3py 4.13 and FourPhonon 1.3, with our own scripts for the force constants", "known_error": "In our test of r²SCAN near 300 K on 44 crystals that are bonded in three dimensions, it lay typically 13% above single crystals' measured values and 50% above polycrystals', and one in ten was off by a factor of 2."}, "notes": ["The crystal is taken as perfectly ordered, and any mixing of its elements on one kind of site, as in a solid solution, would usually lower the conductivity, and greatly if their masses differ widely.", "The conductivity is a mean over directions, for the perfect lattice as it is at 0 K, whether or not that survives to this temperature.", "The force constants were fitted to the forces in 126 randomly displaced supercells, with Born charges found by perturbation theory with r²SCAN.", "The strongest bonds set the cubic forces' share, which says little of a loosely held atom.", "The carriers' medians are weighted by the heat that each mode carries, and that of the free path needn't be the product of the other two. These medians follow whichever modes still carry the heat, so more scattering can raise them.", "Branches are counted from the lowest at each wavevector.", "The phonons' mesh has 810 wavevectors, and a listed mode's share of the heat is that of all its equivalent wavevectors together. The modes nearest Γ also stand for the longer waves that the mesh misses, so their shares, and those of the lowest frequencies, depend on the mesh.", "Tunnelling between branches is in the conductivity, and is left out of the shares of the heat and of the medians.", "An element's sites are numbered in the order in which the structure lists them.", "Wavevectors q are in the reciprocal axes of the conventional cell.", "The vibrations are calculated without spin–orbit coupling, which can shift them with such heavy atoms.", "The remaining notes are on the crystal's structure and ground state.", "Without spin–orbit coupling, the gap in r²SCAN of a compound of Pb, Bi or Po can be far wider than the real one, as it is in PbTe and Bi₂Te₃."], "structure": {"cell": {"a": 6.024, "c": 11.875}, "sites": [["Ti", "2a", 0, 0, 0], ["Ti", "4d", 0, 0.5, 0.25], ["Ni", "8i", 0.2308, 0.2308, 0.1303], ["Bi", "4c", 0, 0.5, 0], ["Bi", "4e", 0, 0, 0.2702]], "relaxed_in": "r²SCAN", "starting_structure": "a calculated one from the Open Quantum Materials Database"}, "values": {"conductivity_W_per_m_K": 3.7, "conductivity_by_axis_W_per_m_K": {"a": 3.8, "b": 3.8, "c": 3.5}, "isotopically_pure_conductivity_W_per_m_K": 3.8, "conductivity_in_100_nm_grains_W_per_m_K": 2.4, "conductivity_by_axis_within_one_100_nm_grain_W_per_m_K": {"a": 2.5, "b": 2.5, "c": 2.1}, "frequency_below_which_heat_is_carried_in_100_nm_grains_cm-1": {"50%": 53, "90%": 108}, "percent_of_heat_by_the_lowest_three_branches_in_100_nm_grains": 73, "lattice_thermal_diffusivity_mm2_per_s": 1.8, "isochoric_heat_capacity_MJ_per_m3_K": 2.08, "heat_carriers": {"median_free_path_nm": 54, "median_speed_km_per_s": 2.2, "median_lifetime_ps": 22, "percent_of_heat_capacity_that_carries_half_the_heat": 0.7}, "frequency_below_which_heat_is_carried_cm-1": {"50%": 44, "90%": 88}, "percent_of_heat_by_frequency_cm-1": {"0 to 20": 10, "20 to 40": 32, "40 to 60": 32, "60 to 80": 13, "80 to 100": 5, "100 to 120": 4, "over 120": 4}, "percent_of_heat_by_branch": {"1": 23, "2": 28, "3": 32, "4": 2, "5": 3, "6": 1, "7 to 33": 10}, "modes_that_carry_the_most_heat": [{"branch": 3, "at": "q = (1/9, 0, 1/5)", "equivalent_wavevectors": 8, "frequency_cm-1": 36, "speed_km_per_s": 4.1, "lifetime_ps": 32, "percent_of_heat": 4.4}, {"branch": 3, "at": "q = (1/9, 0, 0)", "equivalent_wavevectors": 4, "frequency_cm-1": 27, "speed_km_per_s": 4.3, "lifetime_ps": 42, "percent_of_heat": 3.9}, {"branch": 3, "at": "q = (1/9, 1/9, 1/5)", "equivalent_wavevectors": 8, "frequency_cm-1": 44, "speed_km_per_s": 4.0, "lifetime_ps": 28, "percent_of_heat": 3.2}, {"branch": 1, "at": "q = (1/9, 0, 0)", "equivalent_wavevectors": 4, "frequency_cm-1": 15, "speed_km_per_s": 2.4, "lifetime_ps": 110, "percent_of_heat": 3.1}, {"branch": 3, "at": "q = (2/9, 1/9, 1/5)", "equivalent_wavevectors": 16, "frequency_cm-1": 60, "speed_km_per_s": 3.0, "lifetime_ps": 23, "percent_of_heat": 2.7}, {"branch": 2, "at": "q = (1/9, 0, 1/5)", "equivalent_wavevectors": 8, "frequency_cm-1": 20, "speed_km_per_s": 2.4, "lifetime_ps": 56, "percent_of_heat": 2.6}, {"branch": 2, "at": "q = (1/9, 0, 0)", "equivalent_wavevectors": 4, "frequency_cm-1": 15, "speed_km_per_s": 2.4, "lifetime_ps": 86, "percent_of_heat": 2.5}, {"branch": 3, "at": "q = (0, 0, 1/5)", "equivalent_wavevectors": 2, "frequency_cm-1": 24, "speed_km_per_s": 4.2, "lifetime_ps": 54, "percent_of_heat": 2.1}], "heat_capacity_weighted_anharmonic_linewidth_percent_of_frequency": 1.1, "cubic_forces_at_classical_thermal_displacements_percent_of_harmonic": 22, "four_phonon_percent_of_heat_carrying_phonons_scattering": 8, "tunnelling_percent_of_conductivity": 3}, "ground_state": {"method": "r²SCAN", "program": "dft", "energy_above_hull_meV_per_atom": 0, "magnetic_order": "none"}, "notes_on_the_results": {"notes": ["The conductivity would be 10% higher without four-phonon scattering, and unchanged in the relaxation-time approximation.", "Our own correction for the longest sound waves, which phono3py's mesh samples poorly, gives 13% of the conductivity.", "The grains' walls are taken to scatter every phonon. The conductivity in grains includes 0.13 W/(m K) of tunnelling, which was calculated again with the walls' scattering added to the modes' widths. The values by axis within one grain include tunnelling.", "Tunnelling isn't calculated again for the mean values without four-phonon scattering and with one isotope of each element, but is held at 0.13 W/(m K).", "By the fitted force constants, the lowest optical mode at Γ is 78 cm⁻¹, moving the atoms mostly perpendicular to c, with 90% of its kinetic energy on Bi (65% on Bi1 and 26% on Bi2); and the lowest mode of the waves that double the cell, at q = (1/2, 1/2, 0), is 52 cm⁻¹, moving the atoms mostly perpendicular to c, with 87% of its kinetic energy on Bi (87% on Bi1) and 11% on Ni. A mode can be low because its atoms are heavy, so these shares needn't show which atom is held most loosely.", "A separate calculation of its harmonic spectrum, by frozen waves, found no imaginary mode at its own wavevectors."]}, "run_times": {"this_property": ["Drawing of randomly displaced supercells: 1 s on 4 vCPUs (AMD EPYC).", "r²SCAN single point, 104 runs: from 11 s (33 atoms, 18 k-points) to 40 s (55 atoms, 12 k-points) on 16 vCPUs, summing to 34 min.", "r²SCAN single point, 26 runs (33 atoms): from 31 s (9 k-points) to 46 s (12 k-points) on 4 vCPUs (Intel Xeon), summing to 18 min.", "r²SCAN DFPT permittivity and Born charges with their ground state (11 atoms, 5×5×5 k-mesh, further k-points of its own for the field's response): 21 s on 16 vCPUs (AMD EPYC).", "phono3py and FourPhonon, phonon Boltzmann transport with three-phonon scattering and randomly sampled four-phonon processes, after a fit of force constants to given forces (11 atoms, 810 three-phonon q-points): 3.4 min on 16 vCPUs (AMD EPYC).", "Together these used 11 vCPU-hours."]}}